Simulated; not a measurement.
{"formula": "CsVO3", "space_group": "Pbcm", "property": "relaxed structure and ground state", "method": {"name": "LAK", "program": "VASP 6.6.1", "in_general": "The crystal is relaxed with density functional theory in VASP, a plane-wave PAW code, using LAK, a meta-GGA functional, with spin. DFT starts from a learned potential's guess (PET-MAD or PET-OMat) where that lies near the starting structure, and from the starting structure too where the guess goes far. A few collinear magnetic orders are tried wherever a moment survives, and the relaxation keeps the starting symmetry unless such an order lowers it. All this is at 0 K, for perfectly ordered crystals, without zero-point energy, spin–orbit coupling, a Hubbard U or long-range dispersion forces. VASP gives the energies, forces and stresses, and our own optimiser moves the atoms and the cell, with the stress corrected for the finite cutoff."}, "values": {"volume_Å3_per_atom": 19.3, "density_g_per_cm3": 3.99, "formation_energy_eV_per_atom": -2.613, "band_gap_eV": 3.53, "least_direct_gap_eV": 3.55, "magnetic_order": "none"}, "structure": {"cell": {"a": 5.453, "b": 12.23, "c": 5.788}, "sites": [["Cs", "4d", 0.0771, 0.0988, 0.25], ["V", "4d", 0.4523, 0.8295, 0.25], ["O", "4c", 0.4547, 0.25, 0], ["O", "4d", 0.1526, 0.8478, 0.25], ["O", "4d", 0.4073, 0.4481, 0.25]], "relaxed_in": "LAK", "starting_structure": "a measured one from the Crystallography Open Database", "before_relaxation": {"space_group": "Pbcm", "cell": {"a": 5.393, "b": 12.249, "c": 5.786}, "sites": [["Cs", "4d", 0.0817, 0.099, 0.25], ["V", "4d", 0.4511, 0.8277, 0.25], ["O", "4c", 0.4545, 0.25, 0], ["O", "4d", 0.1512, 0.8459, 0.25], ["O", "4d", 0.4099, 0.4467, 0.25]]}}, "measured": ["Measured at an unlisted temperature: a = 5.393 Å, b = 12.249 Å and c = 5.786 Å (Hawthorne and Calvo, Journal of Solid State Chemistry 22, 157, 1977; COD 1527493). The relaxed volume is 1.0% larger. In the measured cell, the relaxed fractional coordinates put every atom within 0.03 Å of its measured place."], "notes_on_the_results": {"notes": ["Relaxed CsVO₃: space group Pbcm, 20 atoms in the primitive cell, 19.30 Å³ per atom, 3.99 g/cm³", "Neighbours: Cs has 10 O at 3.10 to 3.46 Å [2 more O at 4.13 Å]. V has 4 O (1 at 1.64, 1 at 1.65 and 2 at 1.82 Å) [VO₄ tetrahedron, uneven bonds]. O1 has 2 V at 1.82 Å (148° apart) and 2 Cs at 3.12 Å. O2 has 1 V at 1.65 Å and 4 Cs (1 at 3.10, 2 at 3.22 and 1 at 3.29 Å). O3 has 1 V at 1.64 Å and 4 Cs (1 at 3.22, 1 at 3.36 and 2 at 3.46 Å). The shortest V–V distance is 3.49 Å, Cs–V 3.81 Å and Cs–Cs 3.86 Å.", "Formation energy: −2.613 eV per atom, from bcc Cs (space group Im-3m), bcc V (space group Im-3m, antiferromagnetic in LAK, unlike the real metal) and O₂ molecules.", "Magnetism: no moments survive from a start with parallel spins.", "Band gap (LAK): 3.53 eV, indirect, from a point near k = (0.5, 0, 0.38) to the zone-boundary point k = (0.5, 0, 0). The least direct gap is 3.55 eV, at the zone-boundary point k = (0.5, 0, 0). Here k is in the reciprocal axes of the conventional cell."]}, "run_times": {"this_calculation": ["VASP, LAK single point (20 atoms, 18 k-points, spin-polarised, light settings): 12 min on 4 vCPUs (AMD EPYC).", "VASP, LAK single point (20 atoms, 60 k-points): 3.9 min on 16 vCPUs (Intel Xeon).", "The learned potential PET-OMat, finite-difference Hessian to precondition DFT's relaxation (20 atoms): 12 s on 4 vCPUs (AMD EPYC).", "VASP, LAK relaxation (20 atoms, 18 k-points, 8 steps): 9.5 min on 16 vCPUs (Intel Xeon).", "VASP, LAK single point with band energies (20 atoms, 24 k-points, bands at 69 k-points): 14 min on 16 vCPUs (AMD EPYC).", "Together these used 8.2 vCPU-hours."]}}